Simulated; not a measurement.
{"formula": "BiCu3S3", "space_group": "P2_12_12_1", "property": "point defect", "of": {"defect": "Cu vacancy", "site": ["Cu", "4a", 0.1282, 0.3637, 0.9145]}, "method": {"name": "r²SCAN supercell at one k-point, searched from several starting structures in PBEsol, corrected for its size, and set against HSE06's band edges", "program": "VASP 6.6.1, with our DFT code for the band edges and the permittivity, and pydefect 0.10.1 for the correction"}, "notes": ["The remaining notes are on the crystal's structure and ground state.", "r²SCAN puts Cu's and Ag's filled d levels too high, so such a compound's gap is typically 0.6 to 1.1 eV too narrow, and can close.", "With spin–orbit coupling a gap in r²SCAN is usually too narrow, so it needn't be nearer the real one than the gap without."], "caution": "The crystal's structure or ground state is in some doubt; see the notes after the results.", "structure": {"cell": {"a": 6.659, "b": 7.73, "c": 10.46}, "sites": [["Bi", "4a", 0.1232, 0.1961, 0.263], ["Cu", "4a", 0.0256, 0.5599, 0.5417], ["Cu", "4a", 0.0645, 0.1734, 0.5962], ["Cu", "4a", 0.1282, 0.3637, 0.9145], ["S", "4a", 0.0932, 0.8088, 0.4271], ["S", "4a", 0.1019, 0.8271, 0.0585], ["S", "4a", 0.118, 0.5514, 0.7491]], "relaxed_in": "r²SCAN", "starting_structure": "a measured one from the Crystallography Open Database"}, "values": {"host_band_gap_eV": 1.71, "stable_charges": [0, -1], "transition_levels": [{"charges": "0/-1", "above_valence_band_eV": 0.07, "below_conduction_band_eV": 1.64, "kind": "shallow acceptor"}], "formation_energy_with_fermi_level_at_valence_band_top_eV": {"0": 0.85, "-1": 0.92}, "formation_energy_with_fermi_level_in_mid_gap_eV": 0.07, "growth_for_these_energies": {"favours_the_defect": "most", "chemical_potentials_from_elements_at_0_K_eV": {"Cu": 0.0}, "in_equilibrium_with": ["the phases into which the crystal would decompose, in its place", "elemental Cu"]}}, "ground_state": {"method": "r²SCAN", "program": "our DFT code", "energy_above_hull_meV_per_atom": 12, "magnetic_order": "none"}, "notes_on_the_results": {"notes": ["Charges from +1 to −1 were calculated, in a supercell of 56 atoms whose images lie 10.2 Å apart. There, at one mean-value k-point, away from Γ, VASP relaxed eleven defect structures with PBEsol, and then, with r²SCAN, the best at each charge that the defect held. A relaxation stops, often at its first step in the second functional, once it is predicted to gain under 4 meV more in the first or 8 meV in the second, and that gain is counted. One that runs out of steps may have up to 50 meV left. The size correction (after Kumagai and Oba) uses a static permittivity of 12.9 to 15.9 by axis. Of three sites it is on the one that is lowest at a charge of −1, by 0.18 and 0.20 eV in PBEsol. Its other charges were started only there, and on another site its levels may differ.", "Aligned by the mean electrostatic potential, HSE06's valence-band top lies 0.70 eV below r²SCAN's, and its conduction-band bottom level with r²SCAN's, whose gap is 1.00 eV with the supercell's settings. These values leave out spin–orbit coupling, which narrows the ground state's gap by 0.38 eV. Unless it is said below, a deep level stays put while those edges move, so its depth changes by that edge's shift.", "The level (0/−1) is shallow: no deeper state of its hole was found by a search that began in PBEsol, and a hydrogen-like model with a calculated band mass of 1 free-electron masses binds it by roughly 0.072 eV.", "At a charge of −1, its 3 nearest S (at first 2.26 to 2.29 Å away) move about 0.1 Å inwards, and its 3 nearest Cu (at first 2.60 to 2.73 Å away) move by up to 0.7 Å inwards.", "These energies put the crystal 12 meV per atom above its competing phases of other formulas, which is within the functional's error, so it is taken as level with them, which narrows the chemical potentials' range or fixes them.", "With the Fermi level less than 0.79 eV below the conduction-band bottom its energy is below zero, so it would form until it had pushed the Fermi level back.", "The remaining notes are on the crystal's structure and ground state.", "The ground state's band edges weren't searched for again with spin–orbit coupling, so its gap with that may be too wide."], "on_the_method": {"known_error": "This sort of defect wasn't checked systematically, but donors' levels deeper than 0.1 eV were 0.4 eV from measured ones on average, and anion vacancies' 0.6 eV; formation energies were 0.5 eV off for Schottky and Frenkel pairs, nearly all in halides, and a like calculation of neutral oxygen vacancies was 0.8 eV off."}}, "run_times": {"this_property": ["Our DFT code, r²SCAN single point (28 atoms, 24 k-points): 42 s on 4 vCPUs (AMD EPYC).", "Our DFT code, HSE06 single point with band energies (28 atoms, 36 k-points, bands at 4 k-points): 11 min on 32 vCPUs (Intel Xeon).", "Our DFT code, r²SCAN single point with band energies (28 atoms, 54 k-points, bands at 4 k-points): 18 s on 16 vCPUs (Intel Xeon).", "Our DFT code, r²SCAN DFPT Γ-point phonons, permittivity and Born charges with their ground state (28 atoms, 54 k-points, further k-points of its own for the field's response): 6.0 min on 16 vCPUs (AMD EPYC).", "pydefect, finite-size charge corrections, 10 runs: 2 s each on 4 vCPUs (AMD EPYC), summing to 20 s.", "Its runs, timed or not, include those on the perfect crystal, and any on an element, but not those behind its hull of competing phases."]}}